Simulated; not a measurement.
{"formula": "Ti5B2Sb", "space_group": "I4/mcm", "property": "electric field gradients and quadrupole couplings", "method": {"name": "r²SCAN", "program": "dft", "known_error": "In our tests on 74 crystals, none a known magnet or with a U, 83 quadrupole couplings lay typically 10% from the measured ones, but small ones can be far off, and in four salts with nearly degenerate d orbitals Fe's Mössbauer splittings were mostly 1.6 to 3 times too large."}, "notes": ["The gradients are for atoms at rest. Vzz is the tensor's principal value of largest size. A coupling is the size of eQVzz/h, for the isotope's tabulated quadrupole moment Q (Stone, IAEA, INDC(NDS)-0833, 2021). A site's number counts its element's sites in the structure's order.", "Spin–orbit coupling is left out, which can move the gradients at and beside Sb. In our tests it moved some heavy elements' by next to nothing, and Bi's in Bi₂Se₃ by over half.", "The gradients are those of the magnetic state, whose order, uneven filling of the orbitals or slight distortion can give a site a gradient or an asymmetry that the structure's symmetry forbids. Where it makes a site's atoms differ, the largest is given. An NQR line leaves out the hyperfine field of that order, which would split it.", "The remaining notes are on the crystal's structure and ground state.", "r²SCAN can give a metal moments that are too large, or that the real one lacks, and can choose the wrong order."], "caution": "Some of these results are doubtful; see the notes after them.", "values": {"sites": {"Ti1": {"Vzz_1e21_V_per_m2": 5.92, "asymmetry": 0.0, "isotope": "49Ti", "quadrupole_coupling_size_MHz": 35.4, "highest_NQR_line_MHz": 7.58}, "Ti2": {"Vzz_1e21_V_per_m2": -2.62, "asymmetry": 0.31, "isotope": "49Ti", "quadrupole_coupling_size_MHz": 15.6, "highest_NQR_line_MHz": 3.31}, "B": {"Vzz_1e21_V_per_m2": 0.47, "asymmetry": 0.05, "isotope": "11B", "quadrupole_coupling_size_MHz": 0.462, "highest_NQR_line_MHz": 0.231}, "Sb": {"Vzz_1e21_V_per_m2": 9.04, "asymmetry": 0.0, "Vzz_axis": "along c (towards a neighbouring Ti)", "isotope": "121Sb", "quadrupole_coupling_size_MHz": 119, "highest_NQR_line_MHz": 35.6}}}, "structure": {"cell": {"a": 6.197, "c": 12.165}, "sites": [["Ti", "4c", 0, 0, 0], ["Ti", "16l", 0.1717, 0.6717, 0.1241], ["B", "8h", 0.3889, 0.8889, 0], ["Sb", "4a", 0, 0, 0.25]], "relaxed_in": "r²SCAN", "starting_structure": "a calculated one from the Alexandria database"}, "ground_state": {"method": "r²SCAN", "program": "dft", "energy_above_hull_meV_per_atom": 72, "magnetic_order": "ferromagnetic"}, "notes_on_the_results": {"notes": ["By Löwdin's projections, Sb's p orbital along the axis of Vzz holds 1.25 electrons, and the two across it 1.34 each on average. These counts move charge from anions to cations, so they compare only between sites with like neighbours, and to about 0.03 electron. In our tests an imbalance of under 0.2 electron followed the gradient poorly.", "At Ti1, Ti2 and B, a coarser mesh of k-points may change the gradient by up to a quarter, or by 0.04 × 10²¹ V/m² where it is small."]}, "run_times": {"this_property": ["r²SCAN single point with electric field gradients, 2 runs (16 atoms, spin-polarised): 48 s (392 k-points) and 97 s (864 k-points) on 16 vCPUs (Intel Xeon).", "r²SCAN single point (16 atoms, 8×8×8 k-mesh, spin-polarised): 53 s on 16 vCPUs (Intel Xeon).", "Together these used 53 vCPU-minutes."]}}